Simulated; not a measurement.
{"material": "amorphous Si₆₅Sr₃₅ oxide", "family": "silicate, aluminate and oxynitride glasses", "design": {"Al": 0, "Mg": 0, "Sr": 35, "La": 0, "Y": 0, "Sc": 0, "Ta": 0, "Ti": 0, "nitrogen": 0}, "nominal_atomic_percent": {"Si": 24.53, "Sr": 13.21, "O": 62.26}, "method": "A learned potential (a NEP fitted to r²SCAN) cooled 16 melts of about 400 atoms from 3850 K at 7 K/ps in LAMMPS. Anions were kept from pairing in the melts, and any percentage of N in the name is of the anions. The densities and neighbours are the potential's, at 300 K, over the 16 that stayed amorphous. The mean coordination counts the anions around a cation, which lie within 2.1 Å of Si and 3.3 Å of Sr. The neighbours are counted in the same way. The rest are means over small cells, which the potential quenched faster. r²SCAN in the DFT code relaxed the atoms without spin, in a cell whose volume the potential had set, and HSE06 was run on the result. A gap lies between a cell's highest filled and lowest empty levels at Γ, so tail and defect states count. The formation energy is from the elements' crystals and O₂ and N₂ molecules, with no correction. The quench is many orders of magnitude faster than any real melt's, and the glass has no hydrogen or pores, so a deposited film may be denser or lighter. This composition may crystallise or unmix when it is really melted.", "check_against_measurements": {"summary": "This method's density was compared with 56 measurements on bulk silicate, aluminate and oxynitride glasses, of which 23 were new after the potential's last refit. It was 4% low on average and 11% low at worst, in the only glass with Ta, and a change between two glasses was off by 3.7% (root mean square). Only one glass had Ti, and every one with nitrogen also had Mg, Sr, Sc, Y or La. The number density is the same quantity over the known mean mass, so it has the same errors. No deposited film was compared, and nor was any gap, formation energy or coordination number.", "properties": {"density": {"bar": "met", "least_change_taken_as_resolved": "8%"}, "number density": {"bar": "met", "least_change_taken_as_resolved": "8%"}}}, "density_g_per_cm3": {"mean": 3.134, "standard_error": 0.007}, "atoms_per_nm3": {"mean": 66.401, "standard_error": 0.168}, "mean_coordination": {"mean": 4.969, "standard_error": 0.011}, "formation_energy_ev_per_atom": {"mean": -3.069, "standard_error": 0.002}, "r2scan_gap_ev": {"mean": 4.304, "standard_error": 0.062}, "hse06_gap_ev": {"mean": 5.37, "standard_error": 0.061}, "each_glass_density_g_per_cm3": [3.19, 3.153, 3.156, 3.077, 3.142, 3.136, 3.151, 3.16, 3.151, 3.138, 3.139, 3.146, 3.103, 3.086, 3.113, 3.11], "neighbours": {"Si": {"O": {"number": 4.001, "distance_angstrom": 1.634}}, "Sr": {"O": {"number": 6.764, "distance_angstrom": 2.671}}}, "small_cells": {"asked": 6, "relaxed": 6, "with_hse06": 6, "whose_relaxation_ended_early": 0, "with_crystalline_order": 0}, "run_times": ["a learned potential's quench at 7 K/ps in LAMMPS, 4 melts to a run, 4 runs (400 atoms): 4,954 to 5,038 s each on 4 vCPUs (AMD EPYC).", "a learned potential's quench of 6 small cells in LAMMPS (82 atoms): 241 s on 4 vCPUs (AMD EPYC).", "r²SCAN relaxation, 6 runs (80 to 82 atoms): 45 to 57 s each on 16 vCPUs (AMD EPYC).", "r²SCAN single point, 6 runs (80 to 82 atoms): 7 to 12 s each on 16 vCPUs (AMD EPYC).", "HSE06 single point, 6 runs (80 to 82 atoms): 20 to 24 s each on 16 vCPUs (AMD EPYC)."]}